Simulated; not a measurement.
{"formula": "CaHf2Zn9", "space_group": "R-3m", "property": "a calculation that gave no result", "of": {"calculation": "magnetocrystalline anisotropy", "settings": {"functional": "r2SCAN", "self-consistent": false}}, "method": {"name": "magnetocrystalline anisotropy, for the crystal as relaxed in r²SCAN", "program": "dft"}, "notes": ["The remaining notes are on the crystal's structure and ground state.", "r²SCAN can give a metal moments that are too large, or that the real one lacks, and can choose the wrong order."], "structure": {"cell": {"a": 5.225, "c": 25.005}, "sites": [["Ca", "3a", 0, 0, 0], ["Hf", "6c", 0, 0, 0.1457], ["Zn", "3b", 0, 0, 0.5], ["Zn", "6c", 0, 0, 0.3352], ["Zn", "18h", 0.1631, 0.8369, 0.2479]], "relaxed_in": "r²SCAN", "starting_structure": "a calculated one from the Alexandria database"}, "ground_state": {"method": "r²SCAN", "program": "dft", "energy_above_hull_meV_per_atom": 7, "magnetic_order": "ferromagnetic"}, "notes_on_the_results": {"notes": ["The anisotropy is not settled, since the spins' response to spin–orbit coupling could not be solved."]}, "run_times": {"this_calculation": ["r²SCAN single point with force-theorem magnetic anisotropy, stopped by an error (12 atoms, 196 k-points, spin-polarised): 39 s on 16 vCPUs (AMD EPYC)."]}}